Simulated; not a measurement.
{"formula": "AgSb4Se7", "space_group": "P-3m1", "property": "electric field gradients and quadrupole couplings", "method": {"name": "r²SCAN+rVV10", "program": "dft", "known_error": "In our tests on 74 crystals, 83 quadrupole couplings of various elements lay typically 10% from the measured ones, and within 25% four times in five, though small ones can be far off."}, "notes": ["Spin–orbit coupling is left out, which can move the gradients at and beside Sb. In our tests it moved some heavy elements' by next to nothing, and Bi's in Bi₂Se₃ by over half."], "caution": "Some of these results are doubtful; see the notes after them.", "structure": {"cell": {"a": 4.003, "c": 22.316}, "sites": [["Ag", "1a", 0, 0, 0], ["Sb", "2d", "1/3", "2/3", 0.148], ["Sb", "2d", "1/3", "2/3", 0.4153], ["Se", "1b", 0, 0, 0.5], ["Se", "2c", 0, 0, 0.218], ["Se", "2d", "1/3", "2/3", 0.6545], ["Se", "2d", "1/3", "2/3", 0.9313]], "relaxed_in": "r²SCAN+rVV10", "starting_structure": "a calculated one from the Alexandria database"}, "values": {"sites": null}, "ground_state": {"method": "r²SCAN+rVV10", "program": "dft", "energy_above_hull_meV_per_atom": 8, "magnetic_order": "none"}, "notes_on_the_results": {"notes": ["The gradients are for atoms at rest. Vzz is the tensor's principal value of largest size, in 10²¹ V/m², and η its asymmetry. C_Q is the size of eQVzz/h, for ¹²¹Sb, which has spin 5/2 and Q = −543 mb (Stone, IAEA, INDC(NDS)-0833, 2021). A site's number counts its element's sites in the structure's order. None is given as a value, since a gradient at Sb didn't settle.", "The gradient at Sb1 didn't settle, since its Vzz of about +0.07 changes by 0.04 on a coarser mesh of k-points.", "At Sb2, Vzz = −0.62 along c and η = 0, so ¹²¹Sb has C_Q = 8.16 MHz and its highest NQR line at 2.45 MHz. A coarser mesh of k-points changes it by 9%.", "By Löwdin's projections, Sb2's p orbital along the axis of Vzz holds 0.83 electrons, and the two across it 0.83 each on average. These counts move charge from anions to cations, so they compare only between sites with like neighbours, and to about 0.03 electron. In our tests an imbalance of under 0.2 electron followed the gradient poorly.", "Vzz at other sites: Ag +0.69, Se1 +10.5, Se2 −3.77, Se3 −2.37, Se4 +2.25.", "At another element's site that isn't called unsure, a coarser mesh of k-points may change the gradient by up to a quarter, or by 0.04 × 10²¹ V/m² where it is small."]}, "run_times": {"this_property": ["r²SCAN+rVV10 single point with electric field gradients, 2 runs (12 atoms): 12 s (288 k-points) and 24 s (729 k-points) on 16 vCPUs (AMD EPYC).", "r²SCAN+rVV10 single point (12 atoms, 288 k-points): 18 s on 16 vCPUs (AMD EPYC).", "Together these used 14 vCPU-minutes."]}}